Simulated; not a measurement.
{"material": "amorphous Sn₆₇Ga₂₇Zn₆ oxide", "family": "amorphous oxide semiconductors", "design": {"base": "Sn", "second": "Ga", "second_percent": 27, "third": "Zn", "third_percent": 6, "fourth": null, "fourth_percent": 0}, "nominal_atomic_percent": {"Ga": 9.63, "O": 64.35, "Sn": 23.89, "Zn": 2.14}, "method": "One cell of this glass, which learned potentials quenched from the melt and DFT then relaxed. One cell's values scatter about the glass's. Springs kept the hot anions from pairing. So fast a quench leaves more disorder than a real glass has, and the composition may really crystallise or unmix. VASP then calculated the cells in r²SCAN+rVV10 at one k-point, without spin. A cell counts as relaxed if no force is over 0.15 eV/Å. A learned potential proposes how the ions follow a strain or a field, and directions in which it slides are pinned. That can leave one cell's modulus a fifth too high. The moduli are Voigt's averages, an upper bound. Neighbours are counted within 1.32 times the cation's usual distance to its three nearest anions, and their means are over the cations. The mean bond length averages each kind of bond's median. The formation energy is from the elements' crystals and molecules, whose runs had their own cutoff and k-meshes, with no correction. The electrons' responses are plain r²SCAN's. The spectrum is of independent electrons on a finer mesh, with the empty bands raised by HSE06's shift. Tauc's line is fitted where α is 30,000 to 200,000 per cm, and no gap is given where it ends well below the cells' lowest transitions. The index is at 633 nm, from ε∞ in a finite field, with that spectrum's dispersion.", "check_against_measurements": {"summary": "Against measurements on dense films and bulk glasses of oxides and oxynitrides, this method's mean error, and its root-mean-square error in a change, were: density 1% low and 5% (45 cases); Young's modulus 18% low and 21% (29 cases); index 1% high and 3% (34 cases); dielectric constant κ 3% low and 37% (76 cases); Tauc gap 13% low and 23% (31 cases, and 1 with no value). Over amorphous materials of all sorts, they were 1% high and 2% for 50 bond lengths, and 1% high and 13% for 53 coordination numbers. No formation energy or thermal conductivity was compared.", "properties": {"density": {"bar": "met", "least_change_taken_as_resolved": "12%"}, "Young's modulus": {"bar": "missed, with an error in a change of 21% (23% among films), against a bar of 11% and 64% for predicting no change", "least_change_taken_as_resolved": "26%"}, "refractive index": {"bar": "missed, with an error in a change of 4.1% among films, against a bar of 3.5% and 19% for predicting no change", "least_change_taken_as_resolved": "7%"}, "dielectric constant κ": {"bar": "missed, with an error in a change of 37% (45% among films), against a bar of 15% and 90% for predicting no change", "least_change_taken_as_resolved": "57%"}, "mean bond length": {"bar": "missed, with an error in a change of 2.7% among films, against a bar of 2% and 22% for predicting no change", "least_change_taken_as_resolved": "4%"}, "mean coordination number": {"bar": "missed, with an error in a change of 13% (15% among films), against a bar of 10% and 69% for predicting no change", "least_change_taken_as_resolved": "17%"}}}, "atoms_in_the_cell": {"Ga": 10, "O": 65, "Sn": 24, "Zn": 2}, "density_g_per_cm3": 6.25, "youngs_modulus_gpa": 113.404, "mean_coordination": 5.5, "mean_bond_length_angstrom": 2.018, "formation_energy_ev_per_atom": -1.788, "bulk_modulus_gpa": 99.676, "shear_modulus_gpa": 43.272, "failures": [], "structure_from_the_learned_potential": {"cubic_cell_side_angstrom": 10.792, "positions_angstrom": {"Ga": [[10.511, 9.22, 1.44], [7.624, 7.689, 3.302], [1.688, 6.928, 2.596], [0.197, 8.265, 7.694], [6.403, 7.849, 7.939], [4.425, 6.948, 5.13], [4.904, 7.888, 2.485], [10.25, 7.798, 4.593], [2.969, 8.967, 0.47], [8.617, 6.493, 0.376]], "O": [[4.4, 5.244, 5.765], [4.454, 4.327, 2.607], [1.532, 4.114, 5.775], [7.168, 0.278, 10.768], [6.871, 3.886, 4.391], [1.05, 7.001, 8.801], [6.894, 5.376, 7.171], [7.618, 6.429, 9.642], [3.148, 8.864, 9.374], [7.978, 0.744, 2.347], [1.799, 5.626, 1.271], [2.972, 5.366, 9.517], [10.572, 7.039, 6.388], [2.133, 0.165, 10.609], [3.369, 3.127, 0.005], [7.128, 3.226, 9.596], [7.769, 6.299, 2.003], [5.541, 5.075, 0.407], [1.541, 9.516, 7.246], [5.795, 6.618, 3.58], [4.981, 3.872, 8.145], [8.334, 0.834, 5.175], [7.847, 3.642, 1.779], [1.16, 3.587, 8.693], [3.834, 7.361, 1.141], [8.562, 6.904, 4.7], [1.567, 1.255, 4.976], [8.254, 0.648, 8.415], [9.414, 8.622, 2.886], [9.24, 8.241, 0.265], [0.828, 0.955, 8.465], [9.911, 2.291, 6.74], [9.883, 9.576, 5.442], [4.32, 2.804, 5.185], [5.514, 8.011, 6.255], [2.93, 1.258, 2.592], [6.688, 9.152, 9.217], [9.778, 9.448, 8.332], [1.405, 8.46, 1.385], [4.341, 0.83, 9.373], [10.097, 5.446, 0.247], [7.371, 9.31, 4.364], [0.1, 6.315, 3.437], [10.779, 0.004, 2.755], [9.436, 2.389, 10.16], [0.825, 2.368, 1.098], [8.071, 7.963, 7.192], [10.095, 2.764, 3.757], [3.745, 10.466, 6.035], [7.325, 2.739, 6.747], [5.095, 6.756, 8.697], [2.955, 6.273, 3.877], [5.37, 0.343, 3.82], [2.943, 7.389, 6.458], [2.925, 1.942, 7.472], [6.475, 8.729, 2.002], [4.297, 10.109, 1.149], [6.49, 10.491, 6.878], [1.205, 8.467, 4.11], [9.374, 4.572, 5.453], [10.056, 10.537, 0.165], [5.599, 1.764, 1.282], [4.148, 8.634, 4.098], [1.71, 3.691, 3.231], [9.446, 4.777, 8.157]], "Sn": [[3.266, 4.3, 4.335], [3.593, 5.114, 0.848], [6.254, 5.084, 9.276], [0.181, 4.554, 4.262], [9.036, 10.476, 3.723], [8.698, 6.125, 6.592], [1.005, 1.731, 2.976], [7.632, 2.171, 0.565], [2.681, 10.783, 8.5], [6.454, 4.813, 2.532], [6.156, 10.712, 1.995], [3.708, 1.252, 0.715], [8.509, 2.787, 5.051], [5.771, 3.88, 6.197], [8.488, 10.13, 6.791], [8.663, 2.728, 8.305], [2.412, 9.109, 5.457], [0.334, 1.297, 10.381], [0.225, 5.215, 9.389], [5.61, 9.778, 5.262], [8.495, 9.724, 9.91], [1.089, 2.287, 6.682], [3.197, 3.402, 8.836], [3.135, 7.074, 8.424]], "Zn": [[3.667, 1.143, 4.454], [6.096, 0.218, 8.803]]}}, "structure_relaxed_by_dft": {"cubic_cell_side_angstrom": 10.782, "positions_angstrom": {"Ga": [[10.496, 9.232, 1.438], [7.598, 7.682, 3.313], [1.679, 6.919, 2.562], [0.196, 8.241, 7.694], [6.411, 7.833, 7.958], [4.418, 6.949, 5.124], [4.879, 7.915, 2.477], [10.244, 7.778, 4.576], [2.955, 8.971, 0.438], [8.579, 6.508, 0.378]], "O": [[4.386, 5.244, 5.776], [4.444, 4.322, 2.605], [1.529, 4.096, 5.787], [7.172, 0.281, 10.78], [6.865, 3.899, 4.385], [1.047, 6.97, 8.805], [6.892, 5.37, 7.165], [7.592, 6.443, 9.615], [3.153, 8.851, 9.329], [7.977, 0.755, 2.371], [1.769, 5.601, 1.219], [2.996, 5.35, 9.49], [10.574, 7.015, 6.375], [2.149, 0.156, 10.571], [3.396, 3.12, 0.002], [7.123, 3.229, 9.597], [7.739, 6.295, 2.008], [5.538, 5.074, 0.411], [1.523, 9.492, 7.227], [5.767, 6.632, 3.583], [4.98, 3.854, 8.135], [8.336, 0.832, 5.184], [7.839, 3.633, 1.794], [1.144, 3.544, 8.774], [3.801, 7.35, 1.143], [8.544, 6.891, 4.706], [1.574, 1.213, 4.966], [8.259, 0.66, 8.413], [9.395, 8.61, 2.888], [9.219, 8.251, 0.279], [0.858, 0.931, 8.413], [9.903, 2.29, 6.732], [9.891, 9.565, 5.441], [4.328, 2.8, 5.173], [5.515, 8.004, 6.261], [2.923, 1.242, 2.582], [6.689, 9.157, 9.219], [9.776, 9.432, 8.339], [1.392, 8.45, 1.355], [4.349, 0.837, 9.345], [10.029, 5.411, 0.28], [7.354, 9.308, 4.374], [0.093, 6.296, 3.416], [10.761, 0.008, 2.747], [9.441, 2.392, 10.147], [0.854, 2.368, 1.074], [8.073, 7.965, 7.183], [10.092, 2.753, 3.75], [3.732, 10.44, 6.128], [7.318, 2.737, 6.738], [5.081, 6.741, 8.684], [2.94, 6.265, 3.857], [5.357, 0.342, 3.836], [2.927, 7.385, 6.431], [2.94, 1.969, 7.442], [6.47, 8.734, 2.003], [4.298, 10.089, 1.157], [6.493, 10.498, 6.878], [1.205, 8.46, 4.076], [9.365, 4.564, 5.447], [10.068, 10.554, 0.149], [5.592, 1.771, 1.285], [4.121, 8.654, 4.11], [1.714, 3.681, 3.232], [9.45, 4.777, 8.162]], "Sn": [[3.266, 4.3, 4.335], [3.584, 5.103, 0.844], [6.237, 5.076, 9.267], [0.187, 4.547, 4.266], [9.029, 10.459, 3.734], [8.698, 6.119, 6.592], [1.002, 1.729, 2.954], [7.64, 2.174, 0.566], [2.726, 10.757, 8.421], [6.436, 4.809, 2.524], [6.156, 10.716, 2.006], [3.705, 1.243, 0.71], [8.497, 2.785, 5.036], [5.766, 3.882, 6.195], [8.491, 10.113, 6.795], [8.659, 2.742, 8.296], [2.387, 9.117, 5.439], [0.365, 1.314, 10.327], [0.224, 5.195, 9.441], [5.6, 9.776, 5.284], [8.497, 9.735, 9.907], [1.089, 2.259, 6.665], [3.193, 3.396, 8.829], [3.127, 7.055, 8.393]], "Zn": [[3.658, 1.152, 4.443], [6.101, 0.24, 8.794]]}}, "run_times": ["melt and quench on the learned potential PET-MAD-S 1.6 (with VASP's single points, to correct its pressure), 6 runs (98 to 104 atoms): 3,215 to 6,920 s each on 16 vCPUs (AMD EPYC).", "r²SCAN+rVV10 relaxation in VASP, 6 runs (98 to 104 atoms): 933 to 5,829 s each on 16 vCPUs (AMD EPYC, Intel Xeon).", "r²SCAN response to a field in VASP, 4 runs (101 to 104 atoms): 2,987 to 4,211 s each on 16 vCPUs (AMD EPYC).", "r²SCAN+rVV10 force constants in VASP, 4 runs (101 to 104 atoms): 1,390 to 3,006 s each on 16 vCPUs (AMD EPYC, Intel Xeon).", "r²SCAN+rVV10 elastic constants in VASP, 6 runs (98 to 104 atoms): 2,126 to 3,403 s each on 16 vCPUs (AMD EPYC, Intel Xeon).", "HSE06 levels in VASP, 4 runs (101 to 104 atoms): 295 to 414 s each on 16 vCPUs (AMD EPYC).", "r²SCAN optical spectrum in VASP, 4 runs (101 to 104 atoms): 1,985 to 3,152 s each on 16 vCPUs (AMD EPYC)."]}